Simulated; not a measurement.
{"formula": "La3BiO4Cl4", "space_group": "Amm2", "property": "refractive index and optical absorption", "method": {"name": "r²SCAN by independent particles, moved to HSE06's gap, without excitons, local fields, phonons or spin–orbit coupling", "program": "dft", "known_error": "In our tests on 54 crystals with direct gaps over 1.2 eV, it missed the refractive index measured below the gap by 3% on average, while Abbe numbers were about a quarter too high, and absorption near the edge was often only half the measured."}, "notes": ["If p, d or f levels of Bi form a band edge, spin–orbit coupling mixes them, which can shrink the spread between polarisations. r²SCAN misplaces the f levels of La, so the transitions from or to them are unreliable.", "The onsets share the error of HSE06's gap. In our tests on 56 compounds of Tl, Pb or Bi, HSE06 without spin–orbit coupling missed the measured gap by 0.5 eV on average, and was usually too wide.", "Coordinates of k are in the reciprocal axes of the conventional cell.", "The remaining notes are on the crystal's structure and ground state.", "With spin–orbit coupling a gap in r²SCAN is usually too narrow, so it needn't be nearer the real one than the gap without."], "caution": "Some of these results are doubtful; see the notes after them.", "structure": {"cell": {"a": 4.069, "b": 8.121, "c": 14.176}, "sites": [["La", "2a", 0, 0, 0], ["La", "4e", 0.5, 0.247, 0.1807], ["Bi", "2a", 0, 0, 0.5146], ["O", "2b", 0.5, 0, 0.09], ["O", "2b", 0.5, 0, 0.5901], ["O", "4d", 0, 0.2411, 0.591], ["Cl", "2a", 0, 0, 0.2673], ["Cl", "2a", 0, 0, 0.7707], ["Cl", "4e", 0.5, 0.2394, 0.9048]], "relaxed_in": "r²SCAN", "starting_structure": "a calculated one, made by putting other elements into a structure from the Materials Project or the Crystallography Open Database and relaxing it with the learned potential PET-OMat"}, "values": {"refractive_index_at_long_wavelengths": 2.06, "electronic_permittivity": 4.23, "refractive_index_at_589_nm": 2.1, "refractive_index_at_589_nm_by_polarisation": {"along a": 2.12, "along b": 2.12, "along c": 2.06}, "birefringence_at_long_wavelengths": 0.057, "birefringence_at_589_nm": 0.06, "abbe_number": 33, "onset_of_direct_absorption_at_1_per_μm_eV": 5.16, "onset_above_band_gap_eV": 0.12, "onset_of_direct_absorption_at_10_per_μm_eV": 5.51, "direct_absorption_at_589_nm_per_μm": 0, "efficiency_of_an_ideal_solar_cell_0.5_μm_thick_by_direct_absorption_percent": 0.0}, "ground_state": {"method": "r²SCAN", "program": "dft", "energy_above_hull_meV_per_atom": 6, "magnetic_order": "none"}, "notes_on_the_results": {"notes": ["Every transition is moved up by 0.71 eV, which makes the least direct gap 5.16 eV, as in HSE06. The band gap in HSE06 is 5.04 eV, and without phonons nothing is absorbed between the two.", "The transition across r²SCAN's least direct gap, at the zone-boundary point k = (0, 0, 1), is allowed: its Kane energy 2|p|²/m is 1.62 eV, as a mean over polarisations (0.00 along a, 0.00 along b and 4.8 along c).", "Some polarisation reaches 1 per μm at 5.16 eV, and at 5.34 eV all of them do, a spread of 0.18 eV. By axis, it is first reached at 5.34 eV along a, 5.18 eV along b and 5.16 eV along c.", "Up to 12 eV, the mean ε₂, smoothed by 0.1 eV, has peaks of 6.7 at 7.1 eV and 6.0 at 9.9 eV.", "Spin–orbit coupling, which is left out, narrows the least direct gap by 0.55 eV, and may move the onsets by as much.", "The remaining notes are on the crystal's structure and ground state.", "The crystal lies 6 meV per atom above another structure of this formula, one from our own calculations in space group P-1.", "Without spin–orbit coupling, a wide gap in r²SCAN of an oxide of Bi is typically within about 10% of the measured edge of absorption."]}, "run_times": {"this_property": ["HSE06 single point with band energies (12 atoms, 32 k-points, bands at 4 k-points): 25 s on 16 vCPUs (AMD EPYC).", "r²SCAN single point with independent-particle optics (12 atoms, 64 k-points, 132 bands, k·p interpolation between the k-points): 71 s on 4 vCPUs (AMD EPYC).", "r²SCAN single point with independent-particle optics (12 atoms, 64 k-points, 1 k-point for the optics, 61 empty bands): 23 s on 4 vCPUs (AMD EPYC).", "Together these used 13 vCPU-minutes."]}}